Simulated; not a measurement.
{"formula": "PrNiO3", "space_group": "Pnma", "property": "magnetic ground state among collinear orders", "method": {"name": "r²SCAN+U (U = 2.4 eV on Ni)", "program": "our DFT code", "known_error": "On oxides and halides with a U in our tests, it told rightly whether a magnet has a net moment or is an antiferromagnet in 158 of 184, missed measured ordered moments by 0.3 μB on average, and gave an order to 10 of 11 that really have none. Its competing phases and elements may have used one too. Put on one zero, their energies agreed within 0.13 meV per atom in nine of ten, but about one magnetic run in fifty ended in another state."}, "notes": ["The moments are spins alone, and a site's is that within a sphere whose radius is about 0.4 of its atom's shortest bond.", "A label such as O1 counts that element's sites, in the structure's order.", "The polarisation is averaged over about 0.1 eV.", "Pr is calculated as trivalent, with its 4f electrons held in the core, so their moment and levels are left out. Its PAW file is pslibrary's, regenerated with an added f projector that was set by agreement with VASP."], "caution": "Some of these results are doubtful; see the notes after them.", "structure": {"cell": {"a": 5.386, "b": 7.661, "c": 5.454}, "sites": [["Pr", "4c", 0.0267, 0.25, 0.494], ["Ni", "4a", 0, 0, 0], ["O", "4c", 0.4946, 0.25, 0.5675], ["O", "8d", 0.2261, 0.537, 0.727]], "relaxed_in": "r²SCAN+U (U = 2.4 eV on Ni)", "starting_structure": "a measured one from the Crystallography Open Database"}, "values": {"magnetic_order_without_4f_moments": "ferromagnetic", "kind_of_order_is_decided_in_this_method": true, "net_moment_without_4f_moments_μB_per_formula_unit": 1.0, "magnetisation_without_4f_moments_T": 0.21, "site_moments_without_4f_moments_μB": {"Ni": 1.18, "O1": -0.07, "O2": -0.08}, "spin_polarisation_at_fermi_level_percent_without_4f_moments": 100, "whole_band_gap_of_the_insulating_spin_eV": 2.67, "list_of_orders": [{"order": "parallel spins", "energy_meV_per_magnetic_atom": 0}, {"order": "spins opposed in 1/6 of the Ni–Ni pairs at 3.83 Å, none at 5.39 Å and half at 5.42 Å", "energy_meV_per_magnetic_atom": 35}, {"order": "spins opposed in 1/3 of the Ni–Ni pairs at 3.83 Å, none at 5.39 Å and half at 5.42 Å", "energy_meV_per_magnetic_atom": 86}, {"order": "spins opposed in 1/3 of the Ni–Ni pairs at 3.83 Å, all at 5.39 Å and half at 5.42 Å", "energy_meV_per_magnetic_atom": 89}, {"order": "spins opposed in all of the Ni–Ni pairs at 3.83 Å, none at 5.39 Å and none at 5.42 Å (0.9 μB on Ni)", "energy_meV_per_magnetic_atom": 446}]}, "ground_state": {"method": "r²SCAN+U", "program": "our DFT code", "energy_above_hull_meV_per_atom": 0}, "notes_on_the_results": {"notes": ["By their coarse meshes of k-points, the list's energies can be several meV off.", "The pairs that O bridges at over 140° are Ni–O–Ni at 3.83 Å (158 to 160°).", "This is the lowest state found from 17 collinear starts. The list's distances and energies, per Ni, are from rougher runs with fewer k-points, on the structure relaxed from parallel spins. With the two compared states relaxed and with the full k-points, the best other state lies 34 meV per Ni higher. The best other state turns over less often than the simplest orders do, as with two layers up and two down. Against parallel spins, one of the simplest lies at +110 meV per Ni with the full k-points, and any that had only a rougher run may lie lower. The list leaves out further states, from +111 up.", "The electrons with a U may settle in several states, and this is the lowest that a search found in this cell.", "It is a half-metal, with its gap in the minority spin.", "The crystal comes out as a metal with its U, which suits insulators: a U favours moments, and an order of charges or orbitals that would open a gap can be missed."]}}